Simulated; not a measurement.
{"formula": "Cs5P2I2", "space_group": "Cmce", "property": "relaxed structure and formation energy", "method": {"name": "r²SCAN+rVV10", "program": "dft", "known_error": "On compounds with a large volume per atom in our tests, it missed measured formation enthalpies by 0.06 eV per atom and volumes by 1.7% on average. Its competing phases and elements may have used any of our builds. Put on one zero, their energies agreed within 0.13 meV per atom in nine of ten, but about one magnetic run in fifty ended in another state."}, "notes": ["A learned potential took the relaxation's first steps, and DFT finished it. No distortion of lower symmetry was looked for, except any that an order of spins or orbitals brings, so the crystal may be unstable against one.", "The values with spin–orbit coupling rest on a further run, with no atom moved and the spins started along c. All the others leave it out.", "The hull is built from a list of measured and predicted phases of these elements, in the same method. Most of those were relaxed by a learned potential and then loosely by DFT, which in a few left the potential's cell as it was.", "A label such as Cs1 counts that element's sites, in the structure's order.", "The formation energy is relative to bcc Cs, black P (measured enthalpies usually start from red P or else from white P, which lies higher) and solid I₂.", "Our list of phases has no other structure of this formula, so none was compared.", "r²SCAN+rVV10 can choose the wrong magnetic order, or give one to a crystal that really has none."], "caution": "Some of these results are doubtful; see the notes after them.", "structure": {"cell": {"a": 18.107, "b": 9.334, "c": 9.343}, "sites": [["Cs", "4a", 0, 0, 0], ["Cs", "16g", 0.1245, 0.1958, 0.3048], ["P", "8f", 0, 0.0818, 0.5817], ["I", "8d", 0.2179, 0, 0]], "relaxed_in": "r²SCAN+rVV10", "before_relaxation": {"source": "a calculated one from the Alexandria database", "space_group": "Cmce", "cell": {"a": 19.234, "b": 9.527, "c": 9.54}, "sites": [["Cs", "4a", 0, 0, 0], ["Cs", "16g", 0.1263, 0.179, 0.3218], ["P", "8f", 0, 0.0811, 0.5809], ["I", "8d", 0.208, 0, 0]]}}, "values": {"formation_energy_eV_per_atom": -1.066, "energy_above_hull_meV_per_atom": 26, "cohesive_energy_eV_per_atom": 2.61, "band_gap_eV": 0.18, "gap_is_direct": false, "least_direct_gap_eV": 0.33, "density_g_per_cm3": 4.12, "volume_Å3_per_atom": 43.86, "magnetic_order": "ferromagnetic", "kind_of_order_is_decided_in_this_method": false, "net_moment_μB_per_formula_unit": 1.0, "formation_energy_with_spin_orbit_eV_per_atom": -1.061, "band_gap_with_spin_orbit_eV": 0.18, "dimensions_of_bonding": 3, "is_polar": false, "nearest_neighbours_Å": {"P–P": 2.16, "Cs–P": 3.59, "Cs–I": 3.77}, "neighbours": {"Cs1": "2 I at 3.94 Å and 4 P at 3.98 Å [CsI₂P₄ octahedron]", "Cs2": "3 P (2 at 3.59 and 1 at 3.71 Å) and 3 I (1 at 3.77, 1 at 3.78 and 1 at 3.85 Å)", "P": "1 P at 2.16 Å and 8 Cs (4 at 3.59, 2 at 3.71 and 2 at 3.98 Å)", "I": "7 Cs at 3.77 to 3.94 Å"}, "lowest_mixture_of_other_formulas": [{"formula": "Cs3P2", "space_group": "C2/c", "share_of_atoms": 0.556, "formation_energy_eV_per_atom": -0.523, "structure_is_by_analogy": true}, {"formula": "CsI", "space_group": "Pm-3m", "share_of_atoms": 0.444, "formation_energy_eV_per_atom": -1.802, "structure_is_from": "the Materials Project"}], "energy_above_that_mixture_meV_per_atom": 26}, "notes_on_the_results": {"notes": ["The magnetic order is undecided, since a rougher run with opposed spins, which are slight within the atomic spheres, ended near or below parallel spins and wasn't followed up.", "The band gap is indirect, from the zone-boundary point k = (0.5, 0.5, 0.5) to Γ. Both edges of the gap belong to the minority spin. The least direct gap within one spin lies at the zone-boundary point k = (0.5, 0.5, 0.5). Here k is in the reciprocal axes of the conventional cell.", "Spin–orbit coupling changes the gap by at most a third, and on average narrows the direct gaps by under a third of the least one, so the bands are taken not to be inverted by it.", "In r²SCAN+rVV10, a gap as narrow as this crystal's is often half the real one, or less."]}, "run_times": {"relaxation_and_ground_state": ["The learned potential PET-MAD, first guess at the structure, which DFT may not use (18 atoms): 18 s on 4 vCPUs (Intel Xeon).", "r²SCAN+rVV10 single point, 9 runs: from 15 s (18 atoms, 3×3×3 k-mesh, light settings) to 59 s (18 atoms, 3×3×3 k-mesh, spin-polarised, light settings) on 4 vCPUs, summing to 5.5 min.", "r²SCAN+rVV10 relaxation, 2 runs (18 atoms, 48 k-points): 5 s (6 steps) and 6 s (spin-polarised, 7 steps) on one H100 GPU.", "r²SCAN+rVV10 relaxation, 2 runs (18 atoms): 36 s (3×3×3 k-mesh, 7 steps) and 48 s (48 k-points, spin-polarised, 2 steps) on 4 vCPUs.", "r²SCAN+rVV10 relaxation, 2 runs (18 atoms, 144 k-points): 15 s (2 steps) and 45 s (6 steps) on 16 vCPUs (AMD EPYC).", "r²SCAN+rVV10 single point with band energies, 2 runs (18 atoms, 48 k-points, spin-polarised): 4 s (bands at 20 k-points) and 4 s (bands at 51 k-points) on one H100 GPU.", "r²SCAN+rVV10 single point with band energies (18 atoms, 3×3×3 k-mesh, bands at 11 k-points, spin-polarised): 32 s on 4 vCPUs (AMD EPYC 9R45).", "r²SCAN+rVV10+SOC single point with band energies (18 atoms, 3×3×3 k-mesh, bands at 11 k-points): 22 min on 4 vCPUs (Intel Xeon 6975P-C).", "r²SCAN+rVV10+SOC single point with band energies (18 atoms, 3×3×3 k-mesh, with a search for the band edges over many further k-points): 15 min on 16 vCPUs (AMD EPYC).", "Together these used 6.3 vCPU-hours and 18 s of an H100."]}}